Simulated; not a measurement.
{"material": "amorphous Si₂N₂O", "defect": "N in place of O", "method": "These results are calculated by density functional theory, in the hybrid HSE06 unless a key names another functional. The film is modelled by 6 periodic cells, with no surface, which were chosen from 32 for a low energy, a wide gap and few dangling bonds. First the learned potential PET-MAD-S 1.6 quenched 1 from the melt at about 60 K/ps, with springs to keep hot anions from pairing; learned NEP potentials quenched 5 from the melt at about 4 K/ps and a chosen density, with springs against gas molecules, and the learned PET-MAD-S 1.6 annealed those. r²SCAN then aged each by keeping whichever of over 100 local disturbances lowered it, and r²SCAN+rVV10 relaxed it to zero stress. Plain r²SCAN then relaxed its atoms once more. Each site is a random O atom of a cell. The film only relaxes about the defect, and isn't melted or annealed with it, so an impurity that was there during growth may be bonded otherwise. Our plane-wave PAW DFT code relaxed each charge at fixed volume and spin, first in r²SCAN (500 eV) from distorted starts and from the neighbouring charges' structures, and then in HSE06 (450 eV) from the best of those, at the k-point (¼, ¼, ¼), with Γ too for the band edges. Spin–orbit coupling and zero-point motion are left out. Charged cells have Kumagai and Oba's correction, and vertical levels that of Gake et al., both in our own code, with the film's dielectric constants from perturbation theory in r²SCAN, at Γ in one to three of its cells.", "known_error": "In our tests, mostly on vacancies, H and main-group guests in oxides and nitrides, a site's thermodynamic level in HSE06 moved by 0.05 eV in VASP at the same structures (root mean square), by 0.2 in a cell four times as large, and by 0.2 with 60% more starts, which moved a mean of six sites by 0.1. Most hardly moved, and a few by 1 eV or more. Those starts moved HSE06's vertical levels by 0.4 eV, and formation energies in both HSE06 and r²SCAN by 0.2, apart from two sites in Si₃N₄. Where we compared them, HSE06's gaps of such cells lay from about 1.5 eV under measured ones (SiO₂ and AlN) to about 1 over (Nb₂O₅), so whether a level near an edge is in a real film's gap isn't settled.", "check_against_measurements": "We found no measured level of an identified defect in an amorphous nitride. In HSE06, eleven vertical levels in amorphous oxides were 0.9 eV from measured absorption, photoemission and detrapping energies (root mean square), which misses our bar of 0.6, though an absorption also has the attraction that these leave out. The error in a change was 1.2 eV, against 2.1 for predicting none. HSE06's thermodynamic levels in two silicate glasses failed against redox potentials in melts: under 80% of pairs were in order, and changes were worse than predicting none. A melt compensates each charge and these cells don't, and the errors follow the defect's charge, by about 1 eV for each unit.", "definitions": "A level is the Fermi level at which two relaxed charges are equal in energy, whatever barrier lies between them. A vertical level keeps the atoms of its first charge, and has no attraction between electron and hole. Each method's edges are its own highest filled and lowest empty levels of the same cell with nothing added. They can be tail states, and they and the film's own traps can lie on the miscoordinated atoms that a fast quench leaves. U is the level at which a charge gains an electron less that at which it loses one. It is given only at sites where every carrier is on or beside the defect, so its mean needn't be the difference of the mean levels. A carrier counts as spread if under about half of it lies in a sphere of 15 atoms' volume. So small a cell can't hold a shallow, hydrogen-like state. A state with no unpaired electron is spin-restricted. Each method has its own state of each charge, which is the lowest that it found, except that one with a spread carrier has to be 0.7 eV lower to count, and one with a carrier trapped elsewhere 0.5 eV. Charges that weren't tried can be lower, as the film itself can trap further carriers. A bond is any contact within 0.45 Å of the covalent radii's sum that no third atom bridges at over 80°. Formation energies have the Fermi level at the method's own valence edge, and exchange atoms with N₂ molecules and O₂ molecules. They leave out what the glass itself gained, where undoing the defect shows a gain. An atom's spin or share is that in its Voronoi cell.", "charges_tried": ["+1", "0", "−1"], "site": "1 of 6", "place_angstrom": [5.86, 6.99, 0.84], "bonds_of_the_O_that_was_there_in_r2scan": "Si at 1.64, Si at 1.64 Å", "the_host_cells_atoms_by_number_of_bonds_in_r2scan": {"N": {"3": 44}, "O": {"2": 22}, "Si": {"4": 44}}, "structure_before_relaxing_made_from_the_r2scan_host": {"lattice_angstrom": [[11.022, -0.137, 0.061], [-0.137, 10.921, 0.035], [0.061, 0.035, 10.791]], "positions_angstrom": {"N1": [3.45, 0.89, 3.95], "N2": [7.99, 3.3, 9.17], "N3": [1.53, 9.65, 4.34], "N4": [6.12, 5.06, 7.89], "N5": [3.49, 0.44, 9.02], "N6": [10.26, 2.83, 3.14], "N7": [5.55, 7.4, 6.23], "N8": [6.37, 1.04, 4.39], "N9": [5.03, 4.61, 10.49], "N10": [3.64, 9.05, 10.58], "N11": [4.93, 0.68, 6.58], "N12": [4.88, 2.7, 8.5], "N13": [4.54, 2.79, 2.05], "N14": [6.62, 2.12, 0.44], "N15": [1.38, 8.79, 1.58], "N16": [0.16, 9.2, 6.72], "N17": [6.08, 4.74, 2.17], "N18": [4.64, 6.94, 9.14], "N19": [0.5, 1.02, 10.42], "N20": [4.67, 9.4, 4.94], "N21": [1.73, 7.89, 9.53], "N22": [10.86, 1.03, 7.78], "N23": [0.22, 6.28, 5.93], "N24": [6.95, 2.76, 6.6], "N25": [2.53, 2.38, 7.16], "N26": [7.3, 9.43, 4.46], "N27": [10.36, 9.59, 9.31], "N28": [8.84, 5.11, 7.34], "N29": [10.56, 7.89, 3.03], "N30": [3.05, 0.75, 0.91], "N31": [2.53, 7.8, 6.18], "N32": [8.3, 6.75, 2.13], "N33": [10.37, 7.36, 0.24], "N34": [9.1, 0.98, 10.05], "N35": [9.21, 7.87, 5.26], "N36": [0.75, 1.43, 5.12], "N37": [8.6, 5.72, 10.04], "N38": [2.05, 6.96, 3.7], "N39": [0.64, 3.85, 7.04], "N40": [9.26, 0.19, 4.24], "N41": [9.79, 4.44, 0.94], "N42": [3.1, 6.57, 0.95], "N43": [4.09, 9.12, 7.78], "N44": [10.11, 7.2, 8.21], "O45": [8.88, 10.09, 6.84], "O46": [9.87, 9.85, 1.2], "O47": [10.54, 3.34, 9.5], "O48": [2.37, 10.61, 6.56], "O49": [6.84, 0.93, 8.58], "O50": [6.06, 7.17, 3.55], "O51": [3.49, 4.93, 3.18], "O52": [5.25, 3.57, 4.64], "O53": [3.29, 4.76, 8.22], "O54": [2.64, 5.07, 5.75], "O55": [0.96, 5.16, 2.22], "O56": [7.74, 3.3, 3.99], "O57": [2.48, 2.73, 9.91], "O58": [1.22, 2.88, 1.32], "O59": [0.76, 0.7, 2.84], "O60": [7.61, 0.08, 2.02], "O61": [5.17, 0.2, 2.26], "O62": [9.73, 3.52, 5.61], "O63": [5.55, 10.76, 10.72], "O64": [9.43, 5.41, 3.97], "O65": [7.38, 7.38, 8.23], "Si66": [5.92, 6.76, 7.84], "Si67": [9.25, 3.81, 4.11], "Si68": [10.39, 4.69, 6.56], "Si69": [5.65, 3.52, 0.91], "Si70": [5.9, 1.73, 7.52], "Si71": [6.59, 2.67, 4.93], "Si72": [6.59, 6.4, 2.18], "Si73": [6.31, 0.56, 1.16], "Si74": [4.82, 4.06, 3.15], "Si75": [1.79, 0.45, 4.12], "Si76": [10.37, 7.54, 6.53], "Si77": [-0.01, 8.1, 9.4], "Si78": [3.89, 10.71, 10.58], "Si79": [7.62, 0.06, 3.66], "Si80": [3.29, 2.1, 8.67], "Si81": [8.79, 9.6, 5.28], "Si82": [3.92, 1.23, 2.32], "Si83": [9.26, 6.14, 0.75], "Si84": [4.81, 4.37, 8.78], "Si85": [4.87, 0.24, 4.88], "Si86": [9.22, 4.12, 10.12], "Si87": [6.03, 8.3, 4.73], "Si88": [10.08, 10.69, 10.61], "Si89": [1.87, 6.44, 5.35], "Si90": [4.15, 8.36, 6.25], "Si91": [1.65, 9.28, 5.99], "Si92": [9.28, 7.0, 3.66], "Si93": [0.86, 2.12, 6.69], "Si94": [7.5, 4.04, 7.65], "Si95": [10.61, 1.26, 3.86], "Si96": [2.34, 4.12, 7.06], "Si97": [3.67, 10.72, 7.55], "Si98": [4.69, 6.29, 10.82], "Si99": [10.53, 1.73, 9.34], "Si100": [10.69, 8.48, 1.47], "Si101": [2.33, 8.04, 0.41], "Si102": [8.66, 6.42, 8.5], "Si103": [7.6, 1.76, 9.76], "Si104": [0.05, 3.86, 1.82], "Si105": [10.28, 10.24, 7.7], "Si106": [1.23, 8.39, 3.25], "Si107": [1.76, 1.75, 0.3], "Si108": [2.42, 5.86, 2.42], "Si109": [3.47, 8.23, 9.07], "N110": [5.86, 6.99, 0.84]}}, "gap_in_hse06_ev": 5.14, "gap_in_r2scan_ev": 4.16, "levels": [{"charges": "+1/0", "above_valence_edge_in_hse06_ev": 0.82, "below_conduction_edge_in_hse06_ev": 4.32, "above_valence_edge_in_r2scan_ev": -0.04}, {"charges": "0/−1", "above_valence_edge_in_hse06_ev": 1.71, "below_conduction_edge_in_hse06_ev": 3.42, "above_valence_edge_in_r2scan_ev": 1.11}], "vertical_levels": [{"from_charge": "0", "to_charge": "−1", "above_valence_edge_in_hse06_ev": 2.94, "below_conduction_edge_in_hse06_ev": 2.19}, {"from_charge": "−1", "to_charge": "0", "above_valence_edge_in_hse06_ev": 0.71, "below_conduction_edge_in_hse06_ev": 4.43}], "u_by_charge_in_hse06_ev": {"0": 0.89}, "states_in_hse06": [{"charge": "+1", "unpaired_electrons": 0, "carriers": "on or beside the defect", "lowest_of_the_charges_tried_at_fermi_levels": "below 0.82 eV", "formation_energy_in_hse06_ev": 4.51, "formation_energy_in_r2scan_ev": 5.25, "correction_included_in_hse06_ev": 0.28, "bonds_of_the_added_N": "N at 1.56, Si at 1.64, Si at 1.73 Å", "new_bonds_between_anions": ["N17–N110 at 1.56 Å"], "other_minima": [{"uncorrected_energy_over_this_in_hse06_ev": 0.53, "unpaired_electrons": 2, "carriers": "some trapped elsewhere in the film"}], "unpaired_electrons_tried_in_either_method": [0, 2], "starts": {"HSE06": 2, "r²SCAN": 14}, "largest_force_ev_per_angstrom": 0.042, "relaxed_positions_of_atoms_that_moved_over_0.15_angstrom": {"N9": [4.85, 4.46, 10.43], "N17": [5.96, 4.88, 1.96], "N42": [2.93, 6.52, 0.89], "O50": [6.27, 7.14, 3.77], "O52": [5.28, 3.68, 4.54], "Si69": [5.58, 3.4, 0.77], "Si72": [6.78, 6.48, 2.4], "Si87": [6.1, 8.34, 4.89], "Si98": [4.48, 6.11, 10.82], "N110": [5.64, 6.23, 1.25]}}, {"charge": "0", "unpaired_electrons": 1, "carriers": "on or beside the defect", "lowest_of_the_charges_tried_at_fermi_levels": "above 0.82 eV and below 1.71 eV", "formation_energy_in_hse06_ev": 5.33, "formation_energy_in_r2scan_ev": 5.21, "bonds_of_the_added_N": "Si at 1.67, Si at 1.69 Å", "atoms_with_most_spin": [{"atom": "N110", "spin": 0.78}, {"atom": "N17", "spin": 0.14, "from_the_added_atom_angstrom": 2.5, "bonds": "Si at 1.75, Si at 1.76, Si at 1.82 Å"}], "unpaired_electrons_tried_in_either_method": [1], "starts": {"HSE06": 1, "r²SCAN": 12}, "largest_force_ev_per_angstrom": 0.026}, {"charge": "−1", "unpaired_electrons": 0, "lowest_of_the_charges_tried_at_fermi_levels": "above 1.71 eV", "formation_energy_in_hse06_ev": 7.04, "formation_energy_in_r2scan_ev": 6.32, "correction_included_in_hse06_ev": 0.29, "bonds_of_the_added_N": "Si at 1.63, Si at 1.63 Å", "unpaired_electrons_tried_in_either_method": [0], "starts": {"HSE06": 1, "r²SCAN": 7}, "largest_force_ev_per_angstrom": 0.042}]}